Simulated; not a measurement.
{"fragment": "cyclo[C(CH(CH3)2)CHCH2C(CH3)CHCH]", "formula": "C10H15", "face": "Ru(0001)", "about": "Part of a network of reactions for the thermal atomic layer deposition of Ru on itself. The slab was cut from the crystal at rev-vdW-DF2's lattice (a = 2.711, c = 4.276 Å), and is 6.4 Å thick, with its lowest 50% of atoms held. In rev-vdW-DF2's tests of this slab with Cl, CO and an adatom, a finer k-mesh than the energies' moved an energy of adsorption by up to 0.01 eV (0.5%), a wider cell (where the site was the same) by 0.01 eV (0.6%), and more held layers by 0.07 eV (3.3%), where the percentages are of those energies' mean size.", "method": "Plane-wave PAW DFT. rev-vdW-DF2 made the structures and vibrations, from starts that learned potentials proposed, and r²SCAN+rVV10, optB88-vdW and RPBE are single points on those structures. optB88-vdW is close kin to rev-vdW-DF2, so their agreement shows little, and RPBE has no dispersion, so it binds large fragments too weakly. A star marks what is adsorbed. Each fragment is alone in its cell on a clean face, where a film that grows is crowded and rough. Energies are electronic, with no zero-point energy unless they say so. The slab is Ru100, with its lowest 50 atoms held, in a cell of 1.59 nm² by 25 Å, with a dipole correction. Its k-mesh is 2×2 shifted for structures and 3×3 shifted for energies, which are extrapolated from a Gaussian smearing of 0.2 eV. Each energy had a search for lower electronic states. rev-vdW-DF2's also tested for a magnet, and the other methods have spin only where it found one. Free molecules and solids were relaxed in rev-vdW-DF2 too, in cells and meshes of their own, and each method has one cutoff for them and the slab. Atoms count as bonded within 1.22 times the sum of their covalent radii plus 0.1 Å, and hollows of different stacking aren't told apart. Wavenumbers are with the slab held still, so by the reduced mass the stretch of a bond to one of its atoms is too low, by up to about half where that atom is much the lighter.", "search": "The learned potential PET-MAD relaxed 64 starts, which were made by docking it at random sites. It then tried 32 changes to the lowest. Another learned potential relaxed 96 more starts. DFT relaxed 4 of the proposed structures.", "known_errors": ["Against 9 binding energies of H, O and small molecules on Ru, Rh and Ir, derived from measurements, the mean absolute error was 0.33 eV (29% of the mean size) in rev-vdW-DF2, 0.49 (43%) in r²SCAN+rVV10, 0.33 (29%) in optB88-vdW and 0.29 (25%) in RPBE. In rev-vdW-DF2, all of them were too strong. RPBE's error is mostly that of NH₃ and two alkanes, which it binds too weakly or not at all. In rev-vdW-DF2, 7 differences between them of over 0.2 eV (0.61 on average) were 25% off, and 100% had the right sign. So rev-vdW-DF2 missed our pass mark (0.2 eV and 25%, with differences under 50% off and 85% right in sign). Trends between faces are barely tested. No measured case had a halogen, a precursor or a large ligand, or was on Mo or a compound.", "A random 75 early fragments were searched again, about three times as hard and from another seed. In rev-vdW-DF2 that found a state over 0.1 eV lower (3% of a mean formation energy) in 6 of them, by at most 0.8 eV. The larger ones among them had had about 50 to 65 starts on PET-MAD, where later ones have 112."], "first_starts_that_became_something_else_on_PET-MAD": {"[CH3][C]1[CH][CH]2[C]([CH]([CH3])[CH3])[CH]2[CH2]1*": 3, "cyclo[C(CH(CH3)2)CCHC(CH3)CH2CH]* + H*": 2}, "formation_energy_eV": {"reaction": "10 CH4(g) → cyclo[C(CH(CH3)2)CHCH2C(CH3)CHCH]* + 12.5 H2(g)", "rev-vdW-DF2": 5.94, "r²SCAN+rVV10": 6.65, "optB88-vdW": 6.07, "RPBE": 10.03, "range": "4.09 eV, 57% of their mean size (0.71 eV without RPBE)", "signs": "agree"}, "in_rev-vdW-DF2": {"bonded": "C to 1 Ru (×4); H to 1 Ru", "bonds_to_the_slab_Å": {"C5–Ru(s)": [2.17], "C6–Ru(s)": [2.39], "C8–Ru(s)": [2.16], "H12–Ru(s)": [1.84], "C21–Ru(s)": [2.17]}, "own_bonds_Å": {"C1–C5": 1.51, "C5–C6": 1.44, "C6–C8": 1.46, "C8–C10": 1.45, "C10–C11": 1.53, "C11–H12": 1.17, "C11–C13": 1.53, "C11–C17": 1.53, "C10–C21": 1.45, "C5–C23": 1.51, "C21–C23": 1.52}, "bader_charge_e": -0.33, "bader_charges_e": {"C1": 0.02, "C5": -0.08, "C6": -0.15, "C8": -0.13, "C10": -0.08, "C11": 0.03, "C13": 0.03, "C17": 0.02, "C21": -0.12, "C23": 0.05}, "work_function_eV": {"clean": 5.29, "with_it": 4.32}, "d_band_centre_of_the_bonded_atoms_when_clean_eV": -1.46, "largest_move_of_a_slab_atom_Å": 0.07, "wavenumbers_cm-1": "41 69 85 92 143 182 202 224 230 267 281 295 317 340 371 405 426 439 470 518 568 624 650 732 764 801 819 859 870 903 921 943 957 990 1001 1025 1045 1071 1096 1115 1134 1144 1185 1225 1248 1275 1344 1345 1352 1366 1369 1387 1390 1407 1418 1427 1433 1434 1444 1477 2130 2772 2791 2855 2859 2913 2914 2925 2928 2982 2989 3010 3016 3055 3086", "poses_and_their_eV_above_it_on_the_structures_mesh": [["C to 1 Ru (×4); H to 1 Ru", 0.0], ["C to 1 Ru (×5); H to 1 Ru", 0.05], ["C to 1 Ru (×4)", 0.35]], "structure_Å": "C1 0.00 0.00 2.87; H2 -0.89 0.63 2.67; H3 0.89 0.55 2.52; H4 0.09 -0.11 3.97; C5 -0.12 -1.36 2.22; C6 1.10 -2.11 2.03; H7 2.05 -1.58 2.24; C8 1.16 -3.56 2.16; H9 2.07 -3.97 2.60; C10 -0.07 -4.33 2.23; C11 -0.01 -5.79 2.66; H12 -0.02 -6.59 1.80; C13 -1.24 -6.24 3.46; H14 -2.17 -6.17 2.87; H15 -1.35 -5.64 4.38; H16 -1.13 -7.30 3.74; C17 1.28 -6.17 3.39; H18 2.17 -6.02 2.76; H19 1.25 -7.24 3.65; H20 1.39 -5.58 4.32; C21 -1.32 -3.60 2.20; H22 -2.18 -4.16 2.58; C23 -1.31 -2.17 2.70; H24 -1.31 -2.17 3.82; H25 -2.26 -1.66 2.42; Ru(s) -0.02 -1.37 0.06; Ru(s) 1.35 -3.76 0.02; Ru(s) -0.02 -6.14 0.02; Ru(s) -1.41 -3.74 0.04"}, "run_times": ["a search for a fragment's poses with the learned potential PET-MAD (125 atoms): 452 s on 16 vCPUs (AMD EPYC).", "relaxations with a learned potential, and not DFT (125 atoms): 41 s on one shared H100.", "rev-vdW-DF2 relaxation of a slab, 5 runs (100 to 125 atoms): 82 to 731 s each on 16 vCPUs (AMD EPYC).", "rev-vdW-DF2 single point on a slab, with a search for lower electronic states, 3 runs (100 to 125 atoms): 47 to 1,128 s each on 16 vCPUs (AMD EPYC).", "r²SCAN+rVV10 single point on a slab, with a search for lower electronic states, 2 runs (100 to 125 atoms): 266 to 526 s each on 16 vCPUs (AMD EPYC).", "optB88-vdW single point on a slab, with a search for lower electronic states, 2 runs (100 to 125 atoms): 78 to 169 s each on 16 vCPUs (AMD EPYC).", "RPBE single point on a slab, with a search for lower electronic states, 2 runs (100 to 125 atoms): 54 to 139 s each on 16 vCPUs (AMD EPYC).", "a run of the DFT code that needed more memory (125 atoms): 1,043 s on 16 vCPUs (AMD EPYC).", "rev-vdW-DF2 single point on a slab, with a search for lower electronic states (125 atoms): 600 s on 32 vCPUs (AMD EPYC).", "rev-vdW-DF2 force constants of an adsorbate by finite differences in the DFT code, 5 runs (125 atoms): 1,390 to 1,874 s each on 16 vCPUs (AMD EPYC)."]}